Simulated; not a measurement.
{"material": "amorphous Hf₅₀Ti₃₃W₁₇ oxide", "nominal_atomic_percent": {"Hf": 15.77, "O": 68.45, "Ti": 10.41, "W": 5.36}, "how_its_cells_were_made": "The learned potential PET-MAD-S 1.6 cooled 6 melts of about 102 atoms (starting temperature 4000 to 4400 K) at 87 to 96 K/ps, with its pressure corrected to DFT's, to 45% of their starting temperature, and then to 300 K in a few ps. VASP, in r²SCAN+rVV10 without spin, then relaxed each glass's atoms and volume at 0 K. Springs kept the hot anions from pairing. So fast a quench leaves more disorder than a real glass has, and the composition may really crystallise or unmix.", "cell": "Number 2 of 6. One cell's values scatter about the glass's.", "atoms_in_the_cell": {"Hf": 16, "O": 70, "Ti": 10, "W": 6}, "structure": {"method": "A learned potential's quench, last relaxed in r²SCAN+rVV10 by our DFT code.", "cubic_cell_side_angstrom": 10.802, "positions_angstrom": {"Hf": [[0.58, 4.79, 3.17], [2.03, 9.12, 9.85], [4.65, 0.86, 9.53], [2.93, 6.61, 7.58], [2.94, 2.17, 3.83], [6.02, 3.33, 4.93], [10.63, 3.24, 9.14], [6.94, 6.1, 7.31], [4.6, 7.18, 1.22], [1.84, 5.91, 10.66], [4.85, 3.78, 1.12], [7.65, 4.09, 2.2], [3.12, 3.49, 8.8], [7.2, 3.24, 9.43], [9.97, 10.6, 6.0], [9.05, 3.51, 6.16]], "O": [[5.79, 9.8, 7.37], [0.96, 3.05, 2.01], [8.5, 1.81, 2.02], [5.87, 5.52, 1.84], [7.47, 5.03, 4.04], [9.87, 0.4, 3.97], [1.78, 6.47, 3.44], [2.31, 4.15, 4.29], [1.44, 2.4, 7.98], [5.9, 3.16, 2.86], [2.5, 10.5, 0.63], [2.75, 7.77, 0.43], [1.51, 3.97, 10.09], [3.28, 7.08, 5.64], [1.82, 1.79, 5.57], [0.32, 5.93, 1.21], [2.21, 8.96, 3.41], [9.94, 1.78, 6.27], [6.64, 1.24, 8.81], [1.79, 0.77, 2.63], [0.84, 10.55, 7.21], [10.68, 4.06, 4.94], [0.33, 1.67, 10.77], [5.36, 6.93, 10.16], [7.92, 10.61, 5.5], [3.13, 1.98, 10.32], [5.06, 6.68, 7.55], [7.23, 7.78, 8.69], [7.1, 10.44, 2.57], [10.65, 8.87, 5.11], [6.75, 7.23, 5.55], [4.7, 7.22, 3.34], [3.45, 8.35, 8.5], [8.23, 5.78, 1.01], [7.91, 10.24, 10.68], [5.04, 5.15, 4.69], [8.78, 3.02, 8.17], [1.0, 6.53, 6.68], [8.97, 5.86, 6.8], [7.24, 5.27, 9.21], [5.04, 3.3, 9.66], [2.76, 4.46, 6.94], [1.31, 7.2, 9.1], [8.97, 7.79, 10.66], [6.96, 4.2, 6.61], [6.59, 8.17, 0.93], [8.71, 10.46, 7.89], [3.43, 2.67, 1.93], [3.32, 10.41, 6.07], [2.86, 10.69, 8.85], [5.53, 0.86, 0.63], [7.99, 2.55, 4.53], [9.61, 4.03, 2.43], [0.01, 4.25, 7.32], [3.92, 1.79, 7.76], [5.26, 9.7, 9.95], [6.35, 1.62, 6.29], [3.3, 5.47, 9.2], [9.16, 3.27, 10.63], [10.07, 6.47, 3.47], [10.28, 5.43, 9.35], [6.78, 3.38, 0.54], [7.65, 7.48, 3.02], [0.06, 9.64, 9.91], [3.46, 5.37, 1.08], [4.08, 0.35, 3.5], [4.33, 2.48, 5.08], [4.59, 9.3, 1.7], [9.81, 8.05, 8.05], [10.49, 8.53, 2.14]], "Ti": [[1.34, 3.56, 6.16], [5.32, 8.23, 8.76], [9.64, 6.95, 1.69], [8.25, 0.86, 3.67], [0.46, 8.0, 3.71], [3.4, 6.03, 4.32], [9.22, 9.24, 9.48], [1.94, 1.74, 0.9], [7.35, 6.78, 10.47], [9.99, 2.54, 1.29]], "W": [[7.02, 0.25, 7.15], [6.46, 6.59, 3.92], [2.44, 0.64, 7.09], [6.47, 10.08, 0.93], [3.09, 10.14, 2.45], [10.42, 6.39, 7.81]]}}, "density": {"method": "The volume that VASP's r²SCAN+rVV10 gave after the learned potential's quench.", "known_error": "It was 4% from the measured density (root mean square) in 45 oxide glasses and dense films.", "g_per_cm3": 7.32}, "thermal_conductivity": {"method": "Calculated by the harmonic theory of Allen and Feldman, in r²SCAN+rVV10 without spin, by our plane-wave PAW DFT code. That relaxed the cell's atoms again at its volume, to 0.003 eV/Å, and found its force constants by perturbation theory, at 500 eV and Γ. They were interpolated to 4×4×4 wavevectors, with the long-ranged forces of the Born charges. A mode's diffusivity sums its couplings to the others by the heat flux, and we gave that sum's delta function a Gaussian's standard deviation of 1.1 meV, which is four spacings of the lower half of the modes. The modes have Bose–Einstein statistics, and the structure is frozen at every temperature. Anharmonicity, the long free paths of sound waves, any electrons' heat and a film's interfaces are left out.", "known_error": "It usually reads low, and it failed its check on films. For about 55 bulk oxide glasses at room temperature, it gave a median 0.8 of the measured value, and 0.65 to 1.1 for eight in ten. About a quarter of those were measured as diffusivities, which we multiplied by our own heat capacities. For 19 oxide and nitride films the median was 0.8 too, but that range was 0.5 to 1.6, and it predicted the changes between one laboratory's films no better than assuming none. In–Zn and In–Ga–Zn oxides read 0.45 to 0.75, and no oxide of Hf or Zr could be checked. Other temperatures are nearly unchecked, and the cold values can be much lower still, as Si₃N₄'s was at 100 K.", "at_300_k_w_per_m_k": 0.768, "along_x_y_and_z_at_300_k_w_per_m_k": [0.839, 0.682, 0.783], "by_temperature_w_per_m_k": {"100 K": 0.357, "150 K": 0.506, "200 K": 0.62, "250 K": 0.706, "300 K": 0.768, "400 K": 0.849, "500 K": 0.895, "600 K": 0.922}}, "dielectric_response": {"method": "Perturbation theory in r²SCAN+rVV10 by our DFT code, on a shifted 2×2×2 mesh, with the ions' part from the harmonic modes at Γ. One soft mode can dominate that part in a cell.", "known_error": "These weren't themselves checked against measurements. In 356 oxide cells both constants were a median 2% above those of a method in VASP, whose static constant erred by about 25% against measured oxides. That one was 1.6 to 1.8 times too high for five of nine films with much La or Zr, and only 0.4 to 0.6 of the four highest measured constants, those of Nb₂O₅, SrTa₂O₆, LaLuO₃ and a bismuth borate.", "electronic_dielectric_constant": 4.6, "static_dielectric_constant": 19.8, "mean_born_charges_e": {"Hf": 5.22, "O": -2.38, "Ti": 4.86, "W": 5.74}}, "run_times": ["r²SCAN+rVV10 relaxation, perturbation theory with a field and Allen–Feldman sums in our DFT code (102 atoms): 934 s on 16 vCPUs (AMD EPYC)."]}